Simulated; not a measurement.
{"formula": "Mg2HfO4", "space_group": "Fd-3m", "property": "band gap under pressure", "method": {"name": "r²SCAN, from cells of slightly less and more volume with the shape and atoms relaxed, at 0 K", "program": "dft", "known_error": "In our tests of r²SCAN on nine mostly stiff crystals without moments, the gap's dE/d ln V was on average 1.0 eV from the measured one and its dE/dP 7 meV per GPa, though a soft crystal's error per GPa can be many times that."}, "notes": ["The slopes leave out spin–orbit coupling, which can change them.", "The remaining notes are on the crystal's structure and ground state.", "The gap in r²SCAN is typically 20 to 30% too narrow, by our tests."], "values": {"gap_slope_with_pressure_meV_per_GPa": 32.5, "gap_slope_with_log_volume_eV": -5.13, "least_direct_gap_slope_with_log_volume_eV": -6.24, "hydrostatic_bulk_modulus_GPa": 158}, "structure": {"origin_choice": 2, "cell": {"a": 8.603}, "sites": [["Mg", "16c", 0, 0, 0], ["Hf", "8b", 0.375, 0.375, 0.375], ["O", "32e", 0.2433, 0.2433, 0.2433]], "relaxed_in": "r²SCAN", "starting_structure": "a calculated one from the Open Quantum Materials Database"}, "ground_state": {"method": "r²SCAN", "program": "dft", "energy_above_hull_meV_per_atom": 78, "band_gap_eV": 5.22, "band_gap_with_spin_orbit_eV": 5.22, "magnetic_order": "none"}, "notes_on_the_results": {"notes": ["With 2% less and more volume (steps of 0.02 in ln V), and the shape and atoms relaxed, the pressure changes by +3.29 and −3.02 GPa, which is a bulk modulus of 158 GPa.", "The r²SCAN gap changes by +103 meV when squeezed and by −102 meV when stretched, so dE/d ln V is −5.13 eV and dE/dP is 32.5 meV per GPa.", "The least direct gap changes by +126 meV when squeezed and by −124 meV when stretched, so its dE/d ln V is −6.24 eV and its dE/dP is 39.6 meV per GPa."]}, "run_times": {"this_property": ["r²SCAN relaxation in a fixed cell, 3 runs (14 atoms, 6×6×6 k-mesh): from 11 s (1 step) to 17 s (3 steps) on 4 vCPUs (AMD EPYC), summing to 44 s.", "r²SCAN single point with band energies, 3 runs (14 atoms, 4×4×4 k-mesh, bands at 22 k-points): 8 to 9 s each on 4 vCPUs (AMD EPYC), summing to 26 s.", "Together these used 4.7 vCPU-minutes."]}}